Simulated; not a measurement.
{"material": "amorphous In₉₄Hf₆ oxide", "family": "amorphous oxide semiconductors", "design": {"base": "In", "second": "Hf", "second_percent": 6, "third": null, "third_percent": 0, "fourth": null, "fourth_percent": 0}, "nominal_atomic_percent": {"Hf": 2.37, "In": 37.15, "O": 60.47}, "method": "One cell of this glass, which learned potentials quenched from the melt and DFT then relaxed. One cell's values scatter about the glass's. Springs kept the hot anions from pairing. So fast a quench leaves more disorder than a real glass has, and the composition may really crystallise or unmix. VASP then calculated the cells in r²SCAN+rVV10 at one k-point, without spin. A cell counts as relaxed if no force is over 0.15 eV/Å. A learned potential proposes how the ions follow a strain or a field, and directions in which it slides are pinned. That can leave one cell's modulus a fifth too high. The moduli are Voigt's averages, an upper bound. Neighbours are counted within 1.32 times the cation's usual distance to its three nearest anions, and their means are over the cations. The mean bond length averages each kind of bond's median. The formation energy is from the elements' crystals and molecules, whose runs had their own cutoff and k-meshes, with no correction. The electrons' responses are plain r²SCAN's. ε∞ is from our DFT code, by perturbation theory on a 3×3×3 mesh, with the cells as VASP had relaxed them. The ions' part of κ is VASP's, with Born charges from a finite field at one k-point. The spectrum is VASP's, of independent electrons on a 3×3×3 mesh, with the empty bands raised by HSE06's shift. Tauc's line is fitted where α is 30,000 to 200,000 per cm, and no gap is given where it ends well below the cells' lowest transitions. The index is at 633 nm, from our DFT code's ε∞, with that spectrum's dispersion.", "check_against_measurements": {"summary": "Against measurements on dense films and bulk glasses of oxides and oxynitrides, this method's mean error, and its root-mean-square error in a change, were: density 1% low and 5% (45 cases); Young's modulus 18% low and 21% (29 cases); index 1% high and 3% (34 cases); dielectric constant κ 3% low and 37% (76 cases); Tauc gap 13% low and 23% (31 cases, and 1 with no value). Over amorphous materials of all sorts, they were 1% high and 2% for 50 bond lengths, and 1% high and 13% for 53 coordination numbers. No formation energy or thermal conductivity was compared. Those cases had ε∞ from VASP's finite field at one k-point, so the index and κ with our DFT code's ε∞ haven't been compared with measurements.", "properties": {"density": {"bar": "met", "least_change_taken_as_resolved": "12%"}, "Young's modulus": {"bar": "missed, with an error in a change of 21% (23% among films), against a bar of 11% and 64% for predicting no change", "least_change_taken_as_resolved": "26%"}, "refractive index": {"bar": "missed, with an error in a change of 4.1% among films, against a bar of 3.5% and 19% for predicting no change", "least_change_taken_as_resolved": "7%"}, "dielectric constant κ": {"bar": "missed, with an error in a change of 37% (45% among films), against a bar of 15% and 90% for predicting no change", "least_change_taken_as_resolved": "57%"}, "mean bond length": {"bar": "missed, with an error in a change of 2.7% among films, against a bar of 2% and 22% for predicting no change", "least_change_taken_as_resolved": "4%"}, "mean coordination number": {"bar": "missed, with an error in a change of 13% (15% among films), against a bar of 10% and 69% for predicting no change", "least_change_taken_as_resolved": "17%"}}}, "atoms_in_the_cell": {"Hf": 2, "In": 38, "O": 61}, "density_g_per_cm3": 6.983, "youngs_modulus_gpa": 97.467, "mean_coordination": 5.65, "mean_bond_length_angstrom": 2.152, "formation_energy_ev_per_atom": -1.873, "static_dielectric_constant": 16.593, "refractive_index": 2.19, "bulk_modulus_gpa": 116.441, "shear_modulus_gpa": 35.82, "electronic_dielectric_constant": 4.496, "hse06_gap_between_levels_at_gamma_ev": 2.168, "failures": [], "structure_from_the_learned_potential": {"cubic_cell_side_angstrom": 11.085, "positions_angstrom": {"Hf": [[1.668, 9.491, 0.439], [0.9, 6.966, 8.428]], "In": [[10.663, 6.362, 0.973], [0.002, 9.936, 8.58], [9.558, 5.45, 4.889], [3.683, 7.242, 10.391], [5.301, 2.467, 2.055], [6.208, 9.649, 5.151], [3.314, 9.325, 7.304], [9.291, 0.69, 3.746], [0.729, 0.612, 5.743], [8.656, 7.521, 9.799], [7.791, 10.537, 7.621], [7.403, 1.903, 10.538], [9.526, 9.858, 0.818], [9.567, 2.084, 7.496], [6.634, 2.367, 5.193], [6.863, 7.606, 1.762], [7.72, 4.414, 7.898], [3.702, 8.757, 3.559], [0.985, 3.916, 6.81], [3.513, 3.027, 4.649], [0.056, 8.707, 3.569], [2.361, 6.201, 5.08], [8.308, 4.089, 2.521], [2.226, 3.827, 11.04], [5.99, 7.063, 7.886], [2.139, 1.267, 8.931], [4.193, 4.21, 7.849], [6.184, 5.759, 4.802], [5.237, 10.166, 10.241], [6.804, 10.758, 2.0], [10.57, 4.209, 9.598], [10.748, 1.771, 0.683], [8.806, 7.985, 6.32], [0.596, 3.723, 3.109], [3.841, 5.58, 2.124], [2.002, 0.756, 2.792], [5.452, 1.458, 7.979], [5.836, 4.791, 10.676]], "O": [[0.636, 2.415, 10.051], [1.567, 2.107, 4.474], [5.828, 9.177, 3.094], [2.363, 7.324, 7.028], [7.678, 8.482, 8.205], [2.525, 4.6, 3.423], [5.422, 3.747, 3.91], [3.943, 0.108, 8.632], [0.469, 4.929, 5.083], [0.266, 10.731, 3.95], [8.306, 9.878, 5.647], [10.057, 4.09, 7.471], [0.352, 10.934, 1.238], [4.538, 5.782, 9.199], [9.983, 9.123, 10.115], [2.485, 5.953, 0.544], [6.835, 9.312, 0.411], [8.734, 10.018, 2.702], [4.695, 2.559, 6.405], [5.302, 6.541, 0.781], [4.262, 3.873, 0.883], [3.214, 3.014, 9.291], [10.583, 8.104, 7.563], [7.508, 2.487, 7.078], [8.734, 7.323, 0.813], [4.324, 6.656, 3.902], [3.982, 1.429, 3.283], [2.58, 9.945, 2.273], [4.715, 8.527, 8.729], [6.713, 0.29, 9.238], [6.249, 0.266, 6.383], [0.91, 1.949, 7.357], [8.846, 0.802, 0.493], [1.321, 5.018, 8.59], [7.267, 5.926, 9.37], [7.28, 6.04, 3.061], [8.79, 3.093, 9.478], [5.839, 5.163, 6.842], [3.697, 9.156, 0.162], [4.087, 9.619, 5.407], [2.923, 4.494, 6.19], [1.569, 2.445, 1.612], [1.69, 8.037, 9.855], [7.141, 1.231, 3.457], [9.896, 1.438, 5.539], [7.033, 3.51, 0.993], [1.862, 7.812, 3.955], [1.414, 10.71, 9.952], [6.026, 3.213, 9.238], [8.081, 3.92, 4.581], [1.503, 10.377, 7.15], [9.934, 2.444, 2.598], [0.137, 4.414, 0.529], [10.11, 5.21, 2.774], [10.384, 6.317, 9.8], [5.759, 0.908, 0.662], [9.591, 0.202, 8.24], [9.865, 7.516, 4.588], [0.268, 8.267, 1.482], [8.401, 5.966, 6.539], [6.388, 7.675, 5.854]]}}, "structure_relaxed_by_dft": {"cubic_cell_side_angstrom": 11.065, "positions_angstrom": {"Hf": [[1.666, 9.469, 0.442], [0.903, 6.945, 8.413]], "In": [[10.657, 6.343, 0.976], [0.006, 9.912, 8.56], [9.54, 5.432, 4.903], [3.68, 7.224, 10.379], [5.299, 2.451, 2.057], [6.204, 9.642, 5.124], [3.315, 9.307, 7.287], [9.266, 0.681, 3.746], [0.728, 0.613, 5.731], [8.638, 7.506, 9.784], [7.774, 10.534, 7.601], [7.382, 1.899, 10.514], [9.502, 9.822, 0.819], [9.56, 2.081, 7.488], [6.615, 2.359, 5.189], [6.861, 7.596, 1.761], [7.7, 4.404, 7.884], [3.694, 8.747, 3.541], [0.996, 3.911, 6.796], [3.499, 3.027, 4.637], [0.034, 8.693, 3.562], [2.355, 6.198, 5.059], [8.29, 4.078, 2.52], [2.232, 3.812, 11.025], [5.988, 7.055, 7.867], [2.138, 1.259, 8.921], [4.18, 4.209, 7.837], [6.165, 5.748, 4.789], [5.233, 10.14, 10.215], [6.803, 10.743, 1.976], [10.557, 4.197, 9.582], [10.711, 1.765, 0.679], [8.782, 7.983, 6.31], [0.589, 3.719, 3.1], [3.851, 5.557, 2.127], [1.985, 0.759, 2.788], [5.427, 1.454, 7.964], [5.832, 4.785, 10.66]], "O": [[0.628, 2.399, 10.021], [1.547, 2.124, 4.47], [5.817, 9.166, 3.07], [2.363, 7.309, 7.013], [7.661, 8.48, 8.192], [2.508, 4.602, 3.411], [5.399, 3.752, 3.885], [3.933, 0.093, 8.609], [0.474, 4.939, 5.083], [0.267, 10.718, 3.94], [8.306, 9.886, 5.626], [10.046, 4.093, 7.451], [0.336, 10.906, 1.233], [4.525, 5.765, 9.189], [9.972, 9.099, 10.094], [2.471, 5.936, 0.558], [6.845, 9.286, 0.391], [8.714, 9.977, 2.71], [4.676, 2.556, 6.386], [5.294, 6.531, 0.784], [4.26, 3.856, 0.879], [3.231, 2.989, 9.28], [10.567, 8.083, 7.54], [7.5, 2.47, 7.072], [8.736, 7.312, 0.822], [4.313, 6.652, 3.896], [3.962, 1.428, 3.276], [2.575, 9.935, 2.262], [4.711, 8.509, 8.71], [6.699, 0.292, 9.22], [6.227, 0.28, 6.353], [0.922, 1.943, 7.341], [8.796, 0.789, 0.521], [1.345, 4.995, 8.588], [7.254, 5.918, 9.363], [7.25, 6.016, 3.039], [8.785, 3.075, 9.472], [5.824, 5.154, 6.826], [3.701, 9.139, 0.167], [4.084, 9.608, 5.39], [2.928, 4.5, 6.174], [1.563, 2.436, 1.6], [1.695, 8.02, 9.839], [7.116, 1.239, 3.435], [9.877, 1.443, 5.53], [7.022, 3.501, 0.985], [1.848, 7.831, 3.974], [1.423, 10.686, 9.934], [6.022, 3.213, 9.214], [8.041, 3.924, 4.585], [1.503, 10.35, 7.128], [9.905, 2.434, 2.599], [0.132, 4.388, 0.543], [10.088, 5.205, 2.781], [10.373, 6.304, 9.778], [5.727, 0.899, 0.648], [9.578, 0.199, 8.231], [9.824, 7.498, 4.575], [0.283, 8.242, 1.483], [8.389, 5.961, 6.552], [6.385, 7.669, 5.831]]}}, "run_times": ["r²SCAN response to a field in our DFT code, 4 runs (99 to 101 atoms): 33 to 40 s each on one H100."]}